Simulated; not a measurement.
{"step": "Ru(chd)* → Ru* + chd*", "abbreviations": {"chd": "1,3-cyclohexadiene, C6H8"}, "face": "CsCl-type RuSi(110)", "about": "Part of a network of reactions for the thermal atomic layer deposition of RuSi on itself. The slab was cut from the crystal at rev-vdW-DF2's lattice (a = 2.931 Å), and is 6.3 Å thick, with its lowest 50% of atoms held and Ru and Si outermost. In rev-vdW-DF2 it had the lowest surface energy of 8 endings of 5 low-index faces that aren't polar, each in its smallest cell, at chemical potentials midway between those of the film's equilibria with its two neighbouring solids. In rev-vdW-DF2's tests of this slab with Cl, CO and an adatom, a finer k-mesh than the energies' moved an energy of adsorption by up to 0.03 eV (1.5%), a wider cell (where the site was the same) by 0.02 eV (1.1%), and more held layers by 0.04 eV (2.2%), where the percentages are of those energies' mean size. The film is taken to be this form of the crystal, though it may grow in another, or be amorphous.", "method": "Plane-wave PAW DFT in our DFT code. rev-vdW-DF2 made the structures and vibrations, from starts that learned potentials proposed, and r²SCAN+rVV10, optB88-vdW and RPBE are single points on those structures. optB88-vdW is close kin to rev-vdW-DF2, so their agreement shows little, and RPBE has no dispersion, so it binds large fragments too weakly. A star marks what is adsorbed. Each fragment is alone in its cell on a clean face, where a film that grows is crowded and rough. Energies are electronic, with no zero-point energy unless they say so. The slab is Ru32Si32, with its lowest 32 atoms held, in a cell of 0.97 nm² by 25 Å, with a dipole correction. Its k-mesh is 2×2 shifted for structures and 3×3 for energies, which are extrapolated from a Gaussian smearing of 0.2 eV. Each energy had a search for lower electronic states. rev-vdW-DF2's also tested for a magnet, and the other methods have spin only where it found one. Wavenumbers are with the slab held still, so by the reduced mass the stretch of a bond to one of its atoms is too low, by up to about half where that atom is much the lighter. Reactants and products are each at their lowest found, and apart, from runs that aren't among those timed here. Atoms count as bonded within 1.22 times the sum of their covalent radii plus 0.1 Å, and hollows of different stacking aren't told apart.", "search": "The learned potential PET-MAD began 64 scans, and refined the lowest. Another learned potential climbed from 32 copies of the lowest tops. DFT tried 1 of the lowest paths, and a lower one may exist. Moves between sites and conformers are taken to be faster than the step. One calculator jumped between all these structures, which is the likely cause of any warning on its trajectory's energy.", "known_errors": ["Against 15 barriers of small molecules on Ru, Rh, Ir and NiAl, derived from measurements (three are those of functionals that match molecular beams, one of them RPBE), the mean absolute error was 0.41 eV (46% of the mean size) in rev-vdW-DF2, 0.50 (55%) in r²SCAN+rVV10, 0.35 (39%) in optB88-vdW and 0.16 (18%) in RPBE. On average rev-vdW-DF2 put the 7 from the gas 0.56 eV (77%) too low, the 5 splittings on the surface 0.29 eV (31%) too low and the 3 recombinations 0.28 eV (22%) too high. In rev-vdW-DF2, 29 differences between them of over 0.2 eV (0.87 on average) were 58% off, and 86% had the right sign. So rev-vdW-DF2 missed our pass mark (0.2 eV and 25%, with differences under 50% off and 85% right in sign). RPBE met it. Trends between faces are barely tested. No measured case had a halogen, a precursor or a large ligand, or was on Mo or a silicide.", "In all 26 whole reactions that were checked against tabulated enthalpies (of metal halides, carbonyls and RuO₄), all four methods put the way from the gaseous precursor to the film too far uphill, by a mean 1.6 to 1.9 eV a molecule (47% to 57% of the mean size). Their spread doesn't show this error, and how it's shared among the steps is unknown.", "A random 162 steps were searched again on PET-MAD alone, about three times as hard and from another seed. In rev-vdW-DF2 its top was over 0.1 eV lower (about 14% of a typical barrier) in 24, and that much higher in 11. Only 10 of the lower ones were converged saddles that lead to the products, and those were at most 0.5 eV lower.", "As a test of the program alone, VASP made r²SCAN+rVV10 single points on the same structures for 1099 steps of smaller fragments without spin. Its barriers differed from our DFT code's by a mean 0.004 eV (0.6% of their mean size), and by at most 0.03."], "outcome": "On the lowest proposed path DFT couldn't converge this step's saddle, so the barrier is only an estimate, which may be too high or too low. The top is no stationary point: DFT relaxed it with its reacting coordinates held where PET-MAD's path was highest, and with springs on any other bond within the adsorbate that was about to part. ", "reaction_energy_eV": {"rev-vdW-DF2": 1.04, "r²SCAN+rVV10": 0.96, "optB88-vdW": 1.1, "RPBE": 1.47, "range": "0.51 eV, 45% of their mean size (0.14 eV without RPBE)", "signs": "agree"}, "in_rev-vdW-DF2": {"apart": {"Ru(chd)*": "Ru to 2 Ru and 2 Si", "Ru*": "Ru to 2 Ru and 2 Si", "chd*": "C to 1 Ru (×4)"}, "at_the_top": {"bonds_to_the_slab_Å": {"Ru1–Si(s)": [2.21, 2.35], "Ru1–Ru(s)": [2.58, 2.83], "C4–Ru(s)": [2.25], "C6–Ru(s)": [2.33]}, "own_bonds_Å": {"C2–C4": 1.47, "C4–C6": 1.48, "C6–C8": 1.53, "C8–C11": 1.53, "C2–C14": 1.36, "C11–C14": 1.5}, "bader_charge_e": -0.8, "bader_charges_e": {"Ru1": -0.56, "C2": -0.07, "C4": -0.13, "C6": -0.13, "C8": 0.05, "C11": 0.03, "C14": -0.04}, "work_function_eV": {"clean": 5.14, "with_it": 4.24}, "d_band_centre_of_the_bonded_atoms_when_clean_eV": -1.33, "moment_of_the_cell_μB": 0.75, "largest_move_of_a_slab_atom_Å": 0.31, "wavenumbers_cm-1": "39 68 75 120 131 138 192 204 247 297 365 486 518 536 668 695 743 814 854 894 915 948 975 997 1048 1089 1110 1132 1193 1258 1278 1319 1326 1348 1401 1417 1543 2744 2784 2858 2945 2962 2975 2983 3069", "structure_Å": "Ru1 0.00 0.00 1.55; C2 1.91 1.55 2.76; H3 1.43 0.57 3.03; C4 3.23 1.48 2.12; H5 3.76 0.54 2.32; C6 4.09 2.69 2.15; H7 5.14 2.42 2.34; C8 3.63 3.79 3.10; H9 3.98 3.47 4.11; H10 4.14 4.74 2.89; C11 2.12 4.00 3.17; H12 1.87 4.62 4.05; H13 1.78 4.60 2.30; C14 1.37 2.70 3.24; H15 0.38 2.69 3.71; Si(s) -1.29 -1.45 0.23; Si(s) 0.61 1.30 -0.13; Ru(s) -2.00 1.09 -0.13; Ru(s) 1.39 -1.41 -0.10; Ru(s) 3.09 1.07 -0.09; Ru(s) 4.67 3.43 0.02"}}, "run_times": ["a search for a fragment's poses with the learned potential PET-MAD (79 atoms): 703 s on 16 vCPUs (AMD EPYC).", "a search for a step's saddles with the learned potential PET-MAD (79 atoms): 3,913 s on 16 vCPUs (Intel Xeon).", "rev-vdW-DF2 search for a saddle and its ends in our DFT code, with the learned potential PET-MAD choosing the steps (79 atoms): 3,023 s on 16 vCPUs (AMD EPYC).", "rev-vdW-DF2 relaxation of a slab in our DFT code (64 atoms): 22 s on 16 vCPUs (AMD EPYC).", "rev-vdW-DF2 single point on a slab in our DFT code, with a search for lower electronic states, 3 runs (64 to 79 atoms): 13 to 277 s each on 16 vCPUs (AMD EPYC).", "r²SCAN+rVV10 single point on a slab in our DFT code, with a search for lower electronic states, 2 runs (64 to 79 atoms): 79 to 573 s each on 16 vCPUs (AMD EPYC, Intel Xeon).", "optB88-vdW single point on a slab in our DFT code, with a search for lower electronic states, 2 runs (64 to 79 atoms): 22 to 497 s each on 16 vCPUs (AMD EPYC, Intel Xeon).", "RPBE single point on a slab in our DFT code, with a search for lower electronic states, 2 runs (64 to 79 atoms): 19 to 123 s each on 16 vCPUs (AMD EPYC).", "searches for saddles and their ends with a learned potential, and not DFT (79 atoms): 8 s on one shared H100.", "rev-vdW-DF2 force constants of an adsorbate by finite differences in our DFT code, 3 runs (79 atoms): 668 to 1,028 s each on 16 vCPUs (Intel Xeon)."]}